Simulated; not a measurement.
{"material": "amorphous SiO₂/largely crystalline HfO₂ with an oxide layer of 50% Pa and 50% Ta, at 3.6×10¹⁴ cations/cm²", "family": "thinner and thicker dipole layers between amorphous silica and largely crystalline hafnia", "design": {"dopant": "Ta", "codopant": "Pa", "share": 50, "cations": 4}, "added_cations_1e14_per_cm2": {"Pa": 1.81, "Ta": 1.81}, "method": "Learned potentials made this structure. NEP89 quenched the two films, and PET-MAD relaxed them, and then, with every mass set to 25 u, melted the middle of the stack at 5000 K, held it at 3200 K for 4.5 ps, cooled it to 1400 K in 9 ps and then to 100 K, and relaxed it. r²SCAN at 500 eV (PAW, Γ point, dipole correction) then relaxed it for up to 12 steps, towards 0.12 eV/Å. Atoms tagged 0 stayed where the potentials put them, and those tagged 2 moved as one body. The undoped stacks' and crystalline oxides' values were calculated beforehand in the DFT code, with the same PAW files. A threshold shift is the vacuum step of a blank, which is the same stack with a layer of HfO₂, less this stack's. The blank's layer has as many cations as this one. What HSE06 adds to the blank is taken from a blank with eight. No cell was tested for whether bonds still join the silica to the hafnia.", "check_against_measurements": "At this dose the method failed its check. With La, Al and Y, mean shifts from the blank were 0.165 V off, where predicting no shift gives 0.166, though the three came out in the measured order. From the stack with no layer, which wasn't the check's zero, they were 0.05 V off. The measured values were interpolated or scaled from other doses, and the other elements and quantities are unchecked at this one. No measured shift was compared for Pa. Measured with Ta alone, in other stacks: about +0.1 V from a cap of unknown dose (Sato et al., VLSI Symposium 2008).", "limits": "There is no silicon channel, gate metal or fixed charge, and the layer was put at the interface by hand. The potentials have no explicit long-range electrostatics. PET-MAD's energies favour large dipoles more than r²SCAN's do, so it probably exaggerates differences between layers. The slab's free faces can set its gap. The melt's height is fixed by an assumed volume for each oxide, which the added thickness mostly repeats.", "note": "This is one small glass. Its step scatters from glass to glass by 0.6 to 1.2 V, depending on the layer, so only the mean of many is a prediction. A state's shares are as the DFT code divides it among the atoms, and another division would give other shares.", "zero_of_the_shifts": "The blank only adds HfO₂ to HfO₂, which should shift nothing, yet its vacuum step lies 0.21 ± 0.05 V from that of the stack with no layer, for an unknown cause. So the zero of these shifts is unsure by about that much, and those from the blank were mostly more negative than the measured ones.", "threshold_shift_of_all_cells_V": {"mean": -0.216, "standard_error": 0.064, "cells": 125, "mean_from_the_stack_with_no_layer": -0.003}, "r2SCAN": {"vacuum_step_hafnia_less_silica_eV": -0.34, "slab_gap_eV": 3.002, "highest_filled_state_shares": {"Si": 0.0, "O": 0.95, "Hf": 0.04, "Ta": 0.0, "Pa": 0.0}, "lowest_empty_state_shares": {"Si": 0.0, "O": 0.11, "Hf": 0.0, "Ta": 0.01, "Pa": 0.88}, "threshold_shift_V": -1.1, "largest_force_left_eV_per_angstrom": 0.096, "dopants": {"Pa": {"effective_coordination_number": 5.56, "oxygen_bond_angstrom": 2.163, "share_of_its_oxygens_on_Si": 0.25, "share_of_its_oxygens_on_Hf": 0.58}, "Ta": {"effective_coordination_number": 6.02, "oxygen_bond_angstrom": 2.011, "share_of_its_oxygens_on_Si": 0.15, "share_of_its_oxygens_on_Hf": 0.69}}, "Si_O_Si_bridges": 41, "oxygens_on_one_Si": 13, "O_O_bonds": 0}, "structure_from_the_learned_potentials": {"cell_angstrom": [10.5, 10.5, 28.0], "elements": "Si Si Si O O Si O Si O O O O O Si O Si O Si O O O Si O O Si O O O O O Si Si Si O Si Si O Si O O O O Si O Si O O O O O Si Si O O O Si Si O O O Si O O Si O O O O O O O O O O Hf O Hf Hf Hf O O Hf O O O O O O Hf Hf O Hf Hf O O Hf Hf O O Hf Hf Hf O O O Hf O Hf O Hf Hf O O O O O Hf O O Hf O O O O O O O O O O Hf O O O O O Hf O O Hf O O O Hf Ta O O O Pa O O O Pa O Ta O O O", "tags": "01111111100001010101110111110010001100111110011111000000000100001001011121112222112112211221212212122121211122121112112211112121121122212122222111111111111111", "positions_angstrom": [[6.223, 4.49, 6.56], [5.991, 4.4, 9.604], [8.362, 3.002, 10.982], [3.236, 3.599, 12.733], [8.724, 9.606, 12.387], [1.42, 5.677, 10.884], [0.916, 4.918, 9.562], [1.411, 5.977, 13.828], [2.85, 6.677, 13.501], [4.187, 0.811, 5.909], [7.568, 8.087, 6.011], [6.368, 3.982, 8.087], [7.666, 4.291, 5.812], [4.394, 6.871, 13.076], [9.73, 7.758, 7.492], [2.91, 0.479, 11.607], [4.166, 2.169, 8.103], [3.042, 0.265, 14.645], [9.373, 4.705, 7.746], [8.531, 3.62, 12.45], [1.774, 1.592, 11.941], [8.611, 3.328, 14.043], [4.89, 8.663, 6.364], [1.262, 3.321, 18.859], [7.477, 10.477, 11.773], [5.379, 5.932, 9.644], [4.538, 0.04, 15.381], [6.698, 9.59, 10.611], [3.679, 10.112, 8.202], [10.27, 10.38, 7.219], [6.938, 9.457, 9.027], [9.988, 9.17, 8.233], [6.169, 7.696, 6.82], [6.127, 0.39, 8.384], [4.198, 6.809, 10.283], [4.147, 4.356, 11.756], [9.416, 6.224, 5.462], [9.2, 7.764, 5.957], [9.637, 3.145, 9.976], [3.134, 5.514, 10.827], [10.035, 8.77, 17.046], [2.24, 9.622, 11.011], [1.91, 8.464, 9.997], [8.571, 9.499, 8.91], [10.389, 3.931, 8.758], [4.459, 7.663, 11.626], [7.916, 1.432, 11.09], [7.34, 4.103, 10.371], [1.129, 7.253, 10.79], [6.432, 0.201, 12.968], [9.216, 4.729, 6.116], [3.746, 9.859, 6.582], [6.428, 7.874, 8.443], [5.076, 3.48, 5.954], [2.205, 9.547, 6.042], [0.645, 10.102, 5.886], [0.906, 2.618, 6.217], [0.977, 9.071, 8.853], [0.717, 1.18, 5.414], [4.872, 3.611, 10.521], [3.995, 2.358, 6.483], [5.842, 6.102, 6.521], [2.51, 2.918, 6.091], [4.596, 0.791, 8.865], [4.09, 0.849, 10.446], [0.59, 2.769, 7.837], [10.373, 3.712, 5.54], [3.223, 7.676, 9.346], [10.183, 8.895, 5.191], [7.664, 6.883, 13.33], [3.462, 10.496, 13.069], [5.066, 5.433, 12.544], [9.976, 4.632, 20.987], [7.483, 2.293, 14.546], [10.053, 7.426, 18.648], [3.005, 6.129, 17.188], [1.227, 0.497, 21.28], [6.476, 8.406, 22.377], [2.972, 3.159, 22.379], [6.476, 9.88, 20.988], [8.041, 9.961, 15.288], [10.076, 2.088, 18.66], [6.476, 1.907, 20.794], [3.031, 3.582, 17.068], [4.686, 6.004, 19.085], [4.724, 1.863, 22.752], [1.226, 1.868, 22.752], [6.409, 8.961, 17.301], [6.517, 2.167, 18.674], [9.976, 3.161, 22.379], [2.977, 9.882, 20.993], [1.264, 9.995, 17.283], [6.473, 3.158, 22.379], [8.155, 4.702, 14.885], [1.226, 7.116, 22.753], [9.979, 8.41, 22.381], [8.31, 9.955, 17.443], [2.976, 1.91, 20.794], [8.212, 6.008, 19.087], [4.726, 0.496, 21.279], [4.724, 5.744, 21.272], [6.505, 0.66, 14.884], [6.479, 7.156, 20.79], [8.294, 8.494, 18.894], [8.222, 1.863, 22.75], [1.522, 2.87, 13.541], [1.467, 4.783, 14.906], [2.994, 2.218, 18.685], [8.227, 7.113, 22.746], [1.225, 5.749, 21.276], [6.466, 7.473, 18.692], [1.222, 4.31, 22.806], [8.333, 3.23, 18.91], [5.297, 7.468, 14.249], [10.155, 6.033, 17.17], [4.724, 4.304, 22.8], [1.352, 4.723, 17.315], [3.068, 8.725, 17.229], [9.982, 1.912, 20.795], [2.977, 8.408, 22.379], [1.318, 8.489, 18.863], [4.818, 0.749, 19.142], [6.344, 6.223, 17.066], [4.643, 8.48, 19.038], [8.224, 4.305, 22.801], [1.195, 0.743, 19.145], [9.978, 9.882, 20.992], [10.01, 0.743, 17.175], [2.558, 1.816, 14.742], [6.475, 4.63, 20.987], [4.659, 10.016, 17.529], [1.343, 5.999, 19.093], [4.727, 7.111, 22.746], [2.975, 7.159, 20.792], [9.987, 7.162, 20.793], [10.119, 3.492, 17.031], [8.225, 5.744, 21.274], [2.957, 0.78, 17.338], [2.973, 4.632, 20.99], [8.226, 0.494, 21.279], [4.728, 9.553, 22.804], [8.225, 9.554, 22.805], [1.228, 9.558, 22.809], [4.719, 4.749, 17.312], [3.0, 7.39, 18.649], [5.284, 4.95, 15.294], [6.502, 0.926, 17.037], [8.199, 0.719, 19.104], [8.986, 8.274, 14.111], [1.007, 5.14, 12.359], [1.796, 9.939, 15.277], [0.297, 7.113, 14.022], [8.384, 4.726, 17.275], [10.125, 2.81, 14.195], [6.644, 6.202, 14.926], [8.083, 7.256, 15.759], [6.554, 3.637, 17.192], [4.768, 3.274, 18.854]]}, "structure_after_r2SCAN": {"cell_angstrom": [10.5, 10.5, 28.0], "elements": "Si Si Si O O Si O Si O O O O O Si O Si O Si O O O Si O O Si O O O O O Si Si Si O Si Si O Si O O O O Si O Si O O O O O Si Si O O O Si Si O O O Si O O Si O O O O O O O O O O Hf O Hf Hf Hf O O Hf O O O O O O Hf Hf O Hf Hf O O Hf Hf O O Hf Hf Hf O O O Hf O Hf O Hf Hf O O O O O Hf O O Hf O O O O O O O O O O Hf O O O O O Hf O O Hf O O O Hf Ta O O O Pa O O O Pa O Ta O O O", "tags": "01111111100001010101110111110010001100111110011111000000000100001001011121112222112112211221212212122121211122121112112211112121121122212122222111111111111111", "positions_angstrom": [[6.223, 4.49, 6.56], [6.038, 4.38, 9.599], [8.422, 2.949, 10.936], [3.383, 3.532, 12.674], [8.988, 9.508, 12.057], [1.507, 5.636, 10.872], [0.932, 4.876, 9.58], [1.722, 5.853, 13.806], [3.168, 6.543, 13.516], [4.187, 0.811, 5.909], [7.568, 8.087, 6.011], [6.368, 3.982, 8.087], [7.666, 4.291, 5.812], [4.686, 6.761, 13.021], [9.73, 7.758, 7.492], [3.086, 0.358, 11.61], [4.166, 2.169, 8.103], [3.554, 0.098, 14.567], [9.373, 4.705, 7.746], [8.836, 3.593, 12.339], [1.956, 1.435, 12.023], [8.94, 3.241, 13.906], [4.89, 8.663, 6.364], [1.907, 3.096, 18.698], [7.655, 10.375, 11.657], [5.44, 5.908, 9.607], [5.076, -0.113, 15.236], [6.715, 9.555, 10.58], [3.679, 10.112, 8.202], [10.27, 10.38, 7.219], [6.934, 9.458, 9.001], [9.988, 9.17, 8.233], [6.169, 7.696, 6.82], [6.127, 0.39, 8.384], [4.269, 6.789, 10.256], [4.244, 4.302, 11.673], [9.416, 6.224, 5.462], [9.2, 7.764, 5.957], [9.632, 3.067, 9.879], [3.214, 5.486, 10.785], [10.672, 8.559, 16.93], [2.342, 9.544, 11.007], [1.954, 8.434, 9.96], [8.571, 9.499, 8.91], [10.389, 3.931, 8.758], [4.61, 7.604, 11.599], [7.965, 1.392, 11.054], [7.356, 4.055, 10.416], [1.188, 7.209, 10.751], [6.758, -0.042, 12.97], [9.216, 4.729, 6.116], [3.746, 9.859, 6.582], [6.428, 7.874, 8.443], [5.076, 3.48, 5.954], [2.205, 9.547, 6.042], [0.645, 10.102, 5.886], [0.906, 2.618, 6.217], [0.977, 9.071, 8.853], [0.717, 1.18, 5.414], [4.89, 3.547, 10.412], [3.995, 2.358, 6.483], [5.842, 6.102, 6.521], [2.51, 2.918, 6.091], [4.596, 0.791, 8.865], [4.178, 0.818, 10.436], [0.59, 2.769, 7.837], [10.373, 3.712, 5.54], [3.278, 7.65, 9.324], [10.183, 8.895, 5.191], [8.072, 6.752, 13.12], [3.831, 10.367, 12.962], [5.256, 5.327, 12.398], [10.656, 4.396, 20.806], [7.753, 2.252, 14.346], [10.7, 7.216, 18.496], [3.653, 5.902, 17.015], [1.907, 0.261, 21.099], [7.156, 8.169, 22.196], [3.652, 2.923, 22.198], [7.156, 9.643, 20.806], [8.667, 9.903, 15.08], [10.722, 1.859, 18.483], [7.156, 1.671, 20.613], [3.671, 3.374, 16.904], [5.374, 5.79, 18.885], [5.404, 1.626, 22.571], [1.906, 1.631, 22.571], [7.04, 8.744, 17.113], [7.156, 1.954, 18.522], [10.656, 2.925, 22.198], [3.657, 9.646, 20.812], [1.894, 9.758, 17.168], [7.153, 2.922, 22.198], [8.629, 4.623, 14.778], [1.906, 6.879, 22.572], [10.659, 8.174, 22.2], [8.965, 9.731, 17.252], [3.656, 1.674, 20.613], [8.86, 5.797, 18.91], [5.406, 0.259, 21.098], [5.404, 5.508, 21.091], [7.025, 0.534, 14.817], [7.159, 6.92, 20.609], [8.924, 8.281, 18.716], [8.902, 1.627, 22.569], [1.839, 2.678, 13.619], [1.836, 4.624, 14.852], [3.64, 2.001, 18.523], [8.907, 6.876, 22.565], [1.905, 5.513, 21.095], [7.114, 7.264, 18.519], [1.902, 4.073, 22.624], [8.977, 3.019, 18.738], [5.708, 7.292, 14.127], [10.765, 5.819, 17.037], [5.404, 4.068, 22.619], [1.979, 4.509, 17.176], [3.721, 8.49, 17.067], [10.662, 1.676, 20.614], [3.657, 8.172, 22.198], [1.98, 8.258, 18.719], [5.485, 0.532, 18.98], [7.057, 5.994, 16.871], [5.302, 8.266, 18.886], [8.904, 4.069, 22.62], [1.84, 0.519, 18.97], [10.658, 9.646, 20.811], [10.662, 0.532, 16.988], [2.986, 1.625, 14.717], [7.155, 4.393, 20.806], [5.288, 9.787, 17.392], [2.012, 5.78, 18.921], [5.407, 6.874, 22.565], [3.655, 6.923, 20.611], [10.666, 6.925, 20.612], [10.744, 3.282, 16.886], [8.905, 5.508, 21.094], [3.602, 0.549, 17.201], [3.653, 4.396, 20.809], [8.906, 0.258, 21.098], [5.408, 9.316, 22.623], [8.904, 9.318, 22.624], [1.908, 9.322, 22.628], [5.359, 4.512, 17.151], [3.657, 7.154, 18.477], [5.823, 4.783, 15.126], [7.102, 0.713, 16.9], [8.866, 0.495, 18.904], [9.364, 8.21, 13.794], [1.196, 5.093, 12.355], [2.38, 9.682, 15.179], [0.641, 7.014, 14.02], [9.02, 4.503, 17.149], [10.403, 2.63, 14.117], [7.132, 6.081, 14.774], [8.547, 7.305, 15.453], [7.187, 3.415, 17.034], [5.409, 3.058, 18.695]]}, "run_times": ["melt and quench of 2 cells with the learned potential PET-MAD, 64 runs (158 atoms): 1,996 to 6,061 s each on 4 vCPUs (AMD EPYC, Intel Xeon).", "r²SCAN relaxation, 128 runs (158 atoms): 222 to 3,724 s each on 16 vCPUs (AMD EPYC, Intel Xeon).", "HSE06 single point, 4 runs (158 atoms): 370 to 707 s each on 16 vCPUs (AMD EPYC, Intel Xeon)."]}